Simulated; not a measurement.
{"formula": "MgIrIn4", "space_group": "Pmma", "property": "electric field gradients and quadrupole couplings", "method": {"name": "r²SCAN", "program": "dft", "known_error": "These runs use's own PAW data, which differ from the ground state's."}, "notes": ["The gradients are for atoms at rest. Vzz is the tensor's principal value of largest size. A coupling is the size of eQVzz/h, for the isotope's tabulated quadrupole moment Q (Stone, IAEA, INDC(NDS)-0833, 2021). A site's number counts its element's sites in the structure's order.", "Spin–orbit coupling is left out, which can move the gradients at and beside Ir and In. In our tests it moved some heavy elements' by next to nothing, and Bi's in Bi₂Se₃ by over half."], "caution": "Some of these results are doubtful; see the notes after them.", "values": {"sites": {"Mg": {"Vzz_1e21_V_per_m2": -2.25, "asymmetry": 0.33, "isotope": "25Mg", "quadrupole_coupling_size_MHz": 10.8, "highest_NQR_line_MHz": 3.18}, "Ir": {"Vzz_1e21_V_per_m2": -3.66, "asymmetry": 0.66, "Vzz_axis": "along a", "isotope": "191Ir", "quadrupole_coupling_size_MHz": 72.2, "highest_NQR_line_MHz": 38.6}, "In1": {"Vzz_1e21_V_per_m2": -28.7, "asymmetry": 0.34, "isotope": "115In", "quadrupole_coupling_size_MHz": 535, "highest_NQR_line_MHz": 88.3}, "In2": {"Vzz_1e21_V_per_m2": 3.27, "asymmetry": 0.32, "isotope": "115In", "quadrupole_coupling_size_MHz": 61.0, "highest_NQR_line_MHz": 10.1}, "In3": {"Vzz_1e21_V_per_m2": 10.5, "asymmetry": 0.06, "isotope": "115In", "quadrupole_coupling_size_MHz": 195, "highest_NQR_line_MHz": 32.5}}}, "structure": {"cell": {"a": 8.92, "b": 4.164, "c": 7.2}, "sites": [["Mg", "2e", 0.25, 0, 0.4318], ["Ir", "2e", 0.25, 0, 0.8025], ["In", "2a", 0, 0, 0], ["In", "2f", 0.25, 0.5, 0.0898], ["In", "4j", 0.0657, 0.5, 0.6826]], "relaxed_in": "r²SCAN", "starting_structure": "a guess, made by putting other elements into another crystal's structure, and relaxing or resizing it with learned potentials"}, "ground_state": {"method": "r²SCAN", "program": "dft", "energy_above_hull_meV_per_atom": 28, "magnetic_order": "none"}, "notes_on_the_results": {"notes": ["At Ir, a coarser mesh of k-points changes the gradient by 20%.", "By Löwdin's projections in the DFT code, Ir's d orbitals hold 8.28 electrons, and dxy + dx²−y² − (dxz + dyz)/2 − dz² is +0.11, with z along the axis of Vzz. These counts move charge from anions to cations, so they compare only between sites with like neighbours, and to about 0.03 electron. A positive imbalance makes Vzz more positive, but uneven p orbitals, which aren't counted, often outweigh it.", "The gradient at Ir is less sure than the known error says.", "At Mg, In1, In2 and In3, a coarser mesh of k-points may change the gradient by up to a quarter, or by 0.04 × 10²¹ V/m² where it is small.", "The remaining notes are on the crystal's structure and ground state.", "The crystal lies 28 meV per atom above another structure of this formula, one from OQMD in space group I4/mcm."]}, "run_times": {"this_property": ["r²SCAN single point with electric field gradients (12 atoms, 660 k-points): 77 s on 4 vCPUs (Intel Xeon).", "r²SCAN single point with electric field gradients on a coarser k-mesh as a check (12 atoms, 320 k-points): 24 s on 4 vCPUs (Intel Xeon).", "r²SCAN single point (12 atoms, 320 k-points): 64 s on 4 vCPUs (Intel Xeon).", "Together these used 11 vCPU-minutes."]}}